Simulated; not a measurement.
{"formula": "Sc5AgIn6", "space_group": "Immm", "property": "orbital make-up of the electronic states", "method": {"name": "r²SCAN, with Löwdin's projections of the states", "program": "our DFT code", "known_error": "In our tests on 61 crystals, our DFT code and VASP agreed within 0.05 eV on a centre and 1 point on a share nine times in ten, but another choice of orbitals often changes a share by 10 to 60% of itself, and typically moves a centre by 0.1 eV, or by 0.3 for an early metal's d and 0.7 for a metal's p."}, "notes": ["Our DFT code projects the states on free atoms' orbitals, made orthogonal by Löwdin's method, and our own script averages over energy, so counts and shares are approximate.", "A shell's centre is the mean energy of the middle 80% of its filled states, over all its element's atoms, and its marks are the means around their 10% and 90% points. Its count includes its share of the bonds, so a formally empty shell has one too.", "Energies are from the Fermi level, and states are counted down to −12 eV, or −17 for Sc 3d, In 5s and In 5p. A shell may have gaps between its marks, so its centre is a mean and needn't be a level. Weight in a distant band can pull a mark far out, and the centre too.", "Densities of states are of both spins, and are converged to about 5%, except beside narrow peaks and in dips. Those at the Fermi level are averaged over about 0.1 eV, so beside a steep edge they take in its tail.", "The rest of the states lies in shells that aren't named, such as most elements' outer s, or in no orbital, as between the atoms. Most metals' empty p shells aren't projected on, so their neighbours' counts and shares take in part of that weight.", "The d shell of Sc is wide enough to take in part of the neighbours' states, so its weight in the filled states and at the Fermi level can be too high.", "These states are calculated without spin–orbit coupling, which would split In 5p.", "The remaining notes are on the crystal's structure and ground state.", "r²SCAN can give a metal moments that are too large, or that the real one lacks, and can choose the wrong order."], "structure": {"cell": {"a": 4.491, "b": 8.629, "c": 13.617}, "sites": [["Sc", "2a", 0, 0, 0], ["Sc", "4i", 0, 0, 0.3397], ["Sc", "4j", 0.5, 0, 0.1652], ["Ag", "2d", 0.5, 0, 0.5], ["In", "4h", 0, 0.2483, 0.5], ["In", "8l", 0, 0.2511, 0.1683]], "relaxed_in": "r²SCAN", "starting_structure": "a calculated one from the Alexandria database"}, "values": {"filled_shells": {"Sc 3d": {"electrons_per_atom": 1.9, "centre_eV": -1.43, "lower_mark_eV": -4.8, "upper_mark_eV": -0.2}, "Ag 4d": {"electrons_per_atom": 9.8, "centre_eV": -4.96, "lower_mark_eV": -5.6, "upper_mark_eV": -4.0}, "In 5s": {"electrons_per_atom": 1.2, "centre_eV": -5.83, "lower_mark_eV": -8.1, "upper_mark_eV": -2.4}, "In 5p": {"electrons_per_atom": 2.4, "centre_eV": -2.64, "lower_mark_eV": -6.4, "upper_mark_eV": -0.6}}, "states_at_the_fermi_level_per_eV_per_atom": 0.52, "mean_states_per_eV_per_atom_in_ranges_from_the_fermi_level": {"−1.5 to 0 eV": 0.61, "−0.3 to 0 eV": 0.56, "0 to 0.3 eV": 0.47, "0 to 1.5 eV": 0.67}, "shares_at_the_fermi_level_percent": {"Sc 3d": 67, "In 5p": 23, "In 5s": 3, "Ag 4d": 1, "the rest": 7}, "states_at_the_fermi_level_per_eV_per_atom_of_its_element": {"Sc 3d": 0.84, "Ag 4d": 0.07, "In 5s": 0.028, "In 5p": 0.24}}, "ground_state": {"method": "r²SCAN", "program": "our DFT code", "energy_above_hull_meV_per_atom": 42, "magnetic_order": "antiferromagnetic"}, "notes_on_the_results": {"notes": ["Within 1.5 eV of the Fermi level the density of states, per eV and atom and averaged over about 0.1 eV, is highest (0.85) at +0.75 eV. Within 1.5 eV of the Fermi level it is lowest (0.47) at +0.20 eV."]}, "run_times": {"this_property": ["Our DFT code, r²SCAN single point with density of states (24 atoms, 96 k-points, 600-point k-mesh for the density of states, spin-polarised): 3.5 min on 16 vCPUs (AMD EPYC)."]}}